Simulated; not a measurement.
{"formula": "Pt2AuBi8", "space_group": "C2/m", "property": "Mössbauer parameters", "of": {"nucleus": "197Au"}, "method": {"name": "r²SCAN+rVV10", "program": "dft", "known_error": "Those of linear gold(I) were 11 to 38% too small, and those of square-planar gold(III) up to 1.9 mm/s off, most of all where the measured one is near zero."}, "notes": ["Spin–orbit coupling is left out, which can move the gradients at and beside Pt, Au and Bi. In our tests it moved some heavy elements' by next to nothing, and Bi's in Bi₂Se₃ by over half."], "values": {"sites": {"Au": {"isomer_shift_mm_per_s": null, "quadrupole_splitting_mm_per_s": -2.36, "Vzz_1e21_V_per_m2": -22.0, "asymmetry": 0.26, "Vzz_axis": "along a (towards a neighbouring Pt)"}}}, "structure": {"cell": {"a": 11.525, "b": 8.243, "c": 6.418, "beta": 93.42}, "sites": [["Pt", "4i", 0.241, 0, 0.0145], ["Au", "2a", 0, 0, 0], ["Bi", "4i", 0.1425, 0, 0.4016], ["Bi", "4i", 0.3895, 0, 0.7017], ["Bi", "8j", 0.1209, 0.2618, 0.7891]], "relaxed_in": "r²SCAN+rVV10", "starting_structure": "a calculated one from the Alexandria database"}, "ground_state": {"method": "r²SCAN+rVV10", "program": "dft", "energy_above_hull_meV_per_atom": 125, "magnetic_order": "none"}, "notes_on_the_results": {"notes": ["The parameters are for atoms at rest. Velocities are for the γ ray of 77.3 keV. The splitting has the sign of eQVzz, for the ground level's tabulated quadrupole moment Q of +547 mb (Stone, IAEA, INDC(NDS)-0833, 2021).", "At Au the isomer shift comes out as +2.08 mm/s.", "By Löwdin's projections in the DFT code, Au's d orbitals hold 9.64 electrons, and dxy + dx²−y² − (dxz + dyz)/2 − dz² is +0.01, with z along the axis of Vzz. These counts move charge from anions to cations, so they compare only between sites with like neighbours, and to about 0.03 electron. A positive imbalance makes Vzz more positive, but uneven p orbitals, which aren't counted, often outweigh it.", "The isomer shift is against a source in Pt, from the density at the nucleus by a straight line that is fitted to the measured shifts of 12 sites. It misses those by nearly a fifth of their range, so the shift isn't given as a value.", "The remaining notes are on the crystal's structure and ground state.", "Spin–orbit coupling takes the ground state's density of states at the Fermi level from 0.46 to 0.55 per eV per atom."]}, "run_times": {"this_property": ["r²SCAN+rVV10 single point with electric field gradients (11 atoms, 640 k-points): 56 s on 16 vCPUs (Intel Xeon).", "r²SCAN+rVV10 single point with electric field gradients on a coarser k-mesh as a check (11 atoms, 288 k-points): 74 s on 4 vCPUs (Intel Xeon).", "r²SCAN+rVV10 single point (11 atoms, 288 k-points): 13 s on 16 vCPUs (AMD EPYC).", "Together these used 23 vCPU-minutes."]}}